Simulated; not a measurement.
{"material": "amorphous P₀.₉B₀.₁O₂.₄ on 4H-SiC", "family": "amorphous insulators on GaN and silicon carbide", "design": {"channel": "4H-SiC", "host": "P", "guest": "B", "share": 0.1, "nitrogen": 0}, "what": "one cell of amorphous P₀.₉B₀.₁O₂.₄", "formula": "B3O77P29", "method": "Quenched from the melt with the learned potential PET-MAD, which also gave the vibrations, and relaxed with its cell in r²SCAN (our DFT code). The gap with vibrations is from one snapshot, so its difference from the gap at rest is noisy. A gap is at Γ. It passes over one filled level for every 20 anions, and up to as many empty ones that are spread over fewer than ten atoms. The optical permittivity is from r²SCAN in VASP.", "check_against_measurements": {"summary": "Barriers for holes were compared with 18 photoemission values from three groups, mostly of simple oxides on GaN. A change of insulator within one group's values was 0.63 eV off, against 1.03 eV for predicting no change, but among the metal oxides alone it was hardly better than predicting no change. Barriers for electrons failed the same check (1.6 eV off, no better than no change), and oxynitrides, the interface's own dipole and the other properties are unchecked.", "properties": {"barrier for holes": {"bar": "missed, with an error in a change of 0.63 eV, where 0.5 was allowed and predicting no change gives 1.03", "least_change_taken_as_resolved": "0.65 eV"}}, "failed": {"barrier for electrons": "an error in a change of 1.63 eV, against a bar of 0.50 and 1.60 for predicting no change"}}, "known_limit": "Against 12 measured cases on GaN and SiC, ten of this method's conduction edges were within about 0.8 eV, as often high as low. MgO's was about 3 eV too low, and that of an oxide of Al and Ti 1.5 eV too high. So a change in the barrier for electrons between insulators was no better than predicting none.", "caveats": ["By our own rule, a cell is partly crystallised if its cations' strongest Bragg peak is over half a perfect crystal's. Glassy ones have 0.15 to 0.4 of it, and some lie between.", "The hybrid's gaps of these glasses can miss those of real films by about 2 eV either way. Silica's is 9.9 eV against a measured 8.9 (Afanas'ev and Stesmans, 2000), and MgO's barriers on GaN are 2.3 eV for holes and 0.1 for electrons, against a measured 1.2 and 2.8 (Supardan and colleagues, 2019)."], "quench_ps": 14.1, "partly_crystallised": false, "density_g_cm3": 1.745, "optical_permittivity_zz": 1.901, "gap_ev": {"r2scan": 5.064, "hse06": 6.185, "dielectric_dependent_pbe0": 9.936, "dielectric_dependent_pbe0_with_vibrations": 9.256}, "cations": {"B": {"anions_around": 3.667, "median_bond_angstrom": 1.45}, "P": {"anions_around": 4.0, "median_bond_angstrom": 1.569}}, "largest_force_left_ev_angstrom": 0.043, "structure_from_learned_potential": {"lattice_angstrom": [[13.372, 0.0, 0.0], [0.0, 13.372, 0.0], [0.0, 0.0, 13.372]], "sites_fractional": [["B", 0.4584, 0.8398, 0.5475], ["O", 0.6839, 0.1496, 0.7475], ["O", 0.6205, 0.4649, 0.4147], ["O", 0.8175, 0.4214, 0.5211], ["P", 0.6981, 0.5458, 0.903], ["O", 0.7408, 0.316, 0.7814], ["O", 0.6426, 0.3678, 0.1249], ["P", 0.2666, 0.1232, 0.2638], ["O", 0.1022, 0.0151, 0.9129], ["O", 0.7944, 0.3451, 0.0004], ["O", 0.8043, 0.4613, 0.1532], ["O", 0.6964, 0.5098, 0.0104], ["O", 0.6111, 0.0433, 0.8792], ["P", 0.5076, 0.7093, 0.4129], ["O", 0.3685, 0.7764, 0.9954], ["P", 0.6569, 0.852, 0.0819], ["O", 0.3676, 0.846, 0.5083], ["O", 0.7861, 0.2371, 0.6284], ["O", 0.5262, 0.7708, 0.5118], ["O", 0.6145, 0.659, 0.4018], ["O", 0.9265, 0.2762, 0.5123], ["O", 0.4323, 0.385, 0.4982], ["O", 0.408, 0.9198, 0.1181], ["O", 0.6744, 0.9405, 0.6338], ["P", 0.8505, 0.6453, 0.3191], ["O", 0.8178, 0.1215, 0.4757], ["P", 0.1895, 0.9278, 0.3247], ["O", 0.0952, 0.5938, 0.4916], ["O", 0.9986, 0.4395, 0.4719], ["O", 0.3182, 0.947, 0.7749], ["O", 0.1414, 0.5684, 0.1456], ["O", 0.3528, 0.1507, 0.3387], ["P", 0.7312, 0.4004, 0.0709], ["P", 0.5851, 0.9313, 0.894], ["O", 0.0936, 0.8894, 0.2948], ["B", 0.3058, 0.9311, 0.5014], ["P", 0.7213, 0.4257, 0.7782], ["O", 0.2162, 0.2166, 0.2282], ["O", 0.0606, 0.272, 0.3305], ["O", 0.2839, 0.9034, 0.2532], ["O", 0.7278, 0.7727, 0.1028], ["P", 0.1609, 0.3076, 0.3056], ["O", 0.8349, 0.7489, 0.3433], ["O", 0.7275, 0.5829, 0.5246], ["P", 0.2633, 0.0, 0.6984], ["P", 0.8978, 0.5253, 0.1317], ["O", 0.4845, 0.9015, 0.6257], ["O", 0.2989, 0.1138, 0.688], ["O", 0.5432, 0.7981, 0.0738], ["P", 0.3367, 0.5757, 0.4062], ["P", 0.8994, 0.3718, 0.4502], ["O", 0.2549, 0.67, 0.4088], ["P", 0.463, 0.3028, 0.5624], ["O", 0.4729, 0.7602, 0.324], ["O", 0.8685, 0.3691, 0.3473], ["P", 0.2693, 0.2104, 0.6238], ["O", 0.6782, 0.649, 0.8786], ["O", 0.3177, 0.0685, 0.1762], ["O", 0.8904, 0.6149, 0.2152], ["O", 0.272, 0.1673, 0.5093], ["P", 0.6729, 0.5586, 0.4186], ["P", 0.0987, 0.487, 0.2012], ["O", 0.9413, 0.1344, 0.6244], ["O", 0.5707, 0.8868, 0.7872], ["O", 0.2179, 0.9399, 0.0735], ["O", 0.534, 0.0521, 0.7097], ["O", 0.514, 0.2018, 0.8289], ["P", 0.5808, 0.1261, 0.7919], ["P", 0.8562, 0.1866, 0.5521], ["O", 0.2787, 0.5353, 0.5064], ["O", 0.6438, 0.9531, 0.121], ["O", 0.6272, 0.4621, 0.836], ["O", 0.9359, 0.5979, 0.3971], ["O", 0.1437, 0.0129, 0.7218], ["P", 0.0763, 0.0416, 0.8122], ["O", 0.3656, 0.2727, 0.6342], ["P", 0.5769, 0.9444, 0.6803], ["B", 0.7609, 0.2203, 0.7327], ["O", 0.7621, 0.5689, 0.3403], ["P", 0.9422, 0.1266, 0.7397], ["O", 0.3746, 0.0176, 0.4658], ["P", 0.2082, 0.6331, 0.5128], ["O", 0.8813, 0.5606, 0.6371], ["O", 0.1927, 0.0529, 0.3173], ["O", 0.9632, 0.0134, 0.7691], ["O", 0.227, 0.9094, 0.4297], ["P", 0.7953, 0.5135, 0.5917], ["O", 0.0927, 0.5178, 0.324], ["O", 0.4833, 0.9252, 0.9494], ["P", 0.3679, 0.1298, 0.4545], ["O", 0.3439, 0.5208, 0.3142], ["O", 0.7941, 0.493, 0.8408], ["O", 0.9857, 0.4585, 0.1822], ["O", 0.2543, 0.9618, 0.5914], ["O", 0.1726, 0.2532, 0.6454], ["O", 0.4362, 0.6211, 0.4527], ["O", 0.0447, 0.1597, 0.788], ["P", 0.4454, 0.8421, 0.0318], ["O", 0.7165, 0.4634, 0.6671], ["O", 0.1547, 0.3866, 0.2102], ["P", 0.03, 0.5364, 0.4162], ["O", 0.4577, 0.1885, 0.488], ["O", 0.6641, 0.8733, 0.9487], ["O", 0.5544, 0.2877, 0.6199], ["O", 0.9181, 0.5641, 0.0332], ["O", 0.2074, 0.6964, 0.6], ["O", 0.2396, 0.3374, 0.3752], ["P", 0.2984, 0.9499, 0.1442], ["O", 0.8534, 0.1772, 0.7851]]}, "structure_after_r2scan": {"lattice_angstrom": [[13.118, -0.443, -0.535], [-0.443, 12.282, -0.246], [-0.535, -0.246, 12.817]], "sites_fractional": [["B", 0.4783, 0.8549, 0.5464], ["O", 0.729, 0.1775, 0.83], ["O", 0.6177, 0.4571, 0.3755], ["O", 0.8034, 0.4104, 0.5173], ["P", 0.6451, 0.5555, 0.8891], ["O", 0.7856, 0.3531, 0.7627], ["O", 0.634, 0.3626, 0.1269], ["P", 0.2413, 0.1087, 0.2451], ["O", 0.1766, 0.1041, 0.9306], ["O", 0.7525, 0.3575, 0.9694], ["O", 0.7923, 0.4891, 0.1271], ["O", 0.6433, 0.5163, 0.9997], ["O", 0.6238, 0.0551, 0.9305], ["P", 0.5037, 0.7127, 0.3964], ["O", 0.3626, 0.7387, 0.9726], ["P", 0.6497, 0.8281, 0.122], ["O", 0.3805, 0.8587, 0.5132], ["O", 0.7708, 0.1929, 0.6526], ["O", 0.5395, 0.7837, 0.4994], ["O", 0.6091, 0.6666, 0.3718], ["O", 0.9041, 0.2504, 0.5322], ["O", 0.4465, 0.4175, 0.5261], ["O", 0.3992, 0.8854, 0.1228], ["O", 0.7173, 0.9548, 0.6789], ["P", 0.8606, 0.662, 0.3139], ["O", 0.788, 0.0743, 0.4852], ["P", 0.1762, 0.8917, 0.3189], ["O", 0.0982, 0.5864, 0.5009], ["O", 0.9888, 0.4173, 0.4784], ["O", 0.3633, 0.9732, 0.7768], ["O", 0.1516, 0.5783, 0.1693], ["O", 0.3091, 0.1813, 0.3327], ["P", 0.7032, 0.409, 0.0553], ["P", 0.5966, 0.9301, 0.9272], ["O", 0.0794, 0.8312, 0.2911], ["B", 0.307, 0.9361, 0.5013], ["P", 0.7236, 0.4501, 0.7679], ["O", 0.1846, 0.1822, 0.1748], ["O", 0.9964, 0.2112, 0.1222], ["O", 0.2683, 0.8652, 0.2491], ["O", 0.7205, 0.7439, 0.143], ["P", 0.0743, 0.2472, 0.2051], ["O", 0.8632, 0.7672, 0.3667], ["O", 0.735, 0.5944, 0.4976], ["P", 0.2833, 0.0157, 0.7094], ["P", 0.8951, 0.5517, 0.1126], ["O", 0.5211, 0.919, 0.6306], ["O", 0.2873, 0.1468, 0.7111], ["O", 0.5361, 0.7623, 0.0825], ["P", 0.331, 0.5522, 0.4206], ["P", 0.8807, 0.3435, 0.4551], ["O", 0.2547, 0.655, 0.4084], ["P", 0.4942, 0.3208, 0.5631], ["O", 0.4524, 0.7627, 0.3088], ["O", 0.8495, 0.3224, 0.3458], ["P", 0.3046, 0.2495, 0.6428], ["O", 0.5962, 0.6537, 0.8625], ["O", 0.3173, 0.0454, 0.1842], ["O", 0.9021, 0.6467, 0.2057], ["O", 0.2788, 0.1985, 0.5219], ["P", 0.6719, 0.5631, 0.3858], ["P", 0.0925, 0.4831, 0.1989], ["O", 0.9291, 0.0948, 0.6407], ["O", 0.5936, 0.89, 0.8104], ["O", 0.2077, 0.9059, 0.0578], ["O", 0.5766, 0.0745, 0.7403], ["O", 0.5459, 0.2302, 0.8669], ["P", 0.6152, 0.149, 0.8431], ["P", 0.8344, 0.1462, 0.5691], ["O", 0.2865, 0.5381, 0.5352], ["O", 0.6319, 0.9284, 0.1794], ["O", 0.6125, 0.4471, 0.8035], ["O", 0.9334, 0.5788, 0.385], ["O", 0.1684, 0.998, 0.7501], ["P", 0.1228, 0.0768, 0.8302], ["O", 0.4237, 0.2649, 0.6512], ["P", 0.6133, 0.9587, 0.7074], ["B", 0.7908, 0.233, 0.7607], ["O", 0.758, 0.5852, 0.3084], ["P", 0.9695, 0.1353, 0.753], ["O", 0.3601, 0.0337, 0.449], ["P", 0.2152, 0.6391, 0.5225], ["O", 0.8985, 0.5766, 0.617], ["O", 0.1718, 0.0249, 0.2984], ["O", 0.9994, 0.0346, 0.8203], ["O", 0.22, 0.8916, 0.4323], ["P", 0.8003, 0.5259, 0.5757], ["O", 0.0877, 0.4845, 0.3294], ["O", 0.4876, 0.9097, 0.9631], ["P", 0.3553, 0.1554, 0.4461], ["O", 0.3144, 0.4656, 0.341], ["O", 0.7626, 0.5461, 0.8487], ["O", 0.9737, 0.4703, 0.1658], ["O", 0.2637, 0.9791, 0.5944], ["O", 0.241, 0.3369, 0.6646], ["O", 0.4413, 0.6117, 0.4426], ["O", 0.0849, 0.1807, 0.7592], ["P", 0.4398, 0.8103, 0.0308], ["O", 0.7187, 0.5013, 0.6576], ["O", 0.1289, 0.3689, 0.1781], ["P", 0.0265, 0.518, 0.4186], ["O", 0.4591, 0.2173, 0.4668], ["O", 0.6727, 0.8705, 0.9935], ["O", 0.6005, 0.3075, 0.5992], ["O", 0.9212, 0.5945, 0.0146], ["O", 0.2197, 0.7252, 0.6021], ["O", 0.076, 0.2419, 0.3193], ["P", 0.2891, 0.917, 0.1406], ["O", 0.9008, 0.214, 0.7978]]}, "run_times": ["r²SCAN and HSE06 on the channel's crystal in our DFT code (8 atoms): 8 s on 16 vCPUs (Intel Xeon).", "melt, quench and vibrations of the glass with PET-MAD, 6 runs (109 atoms): 2,769 to 3,545 s each on 4 vCPUs (AMD EPYC).", "r²SCAN relaxation of the glass in our DFT code, 5 runs (109 atoms): 585 to 1,845 s each on 16 vCPUs (AMD EPYC, Intel Xeon).", "levels of the glass in our DFT code, once with HSE06 and twice with dielectric-dependent PBE0, 5 runs (109 atoms): 256 to 562 s each on 16 vCPUs (AMD EPYC, Intel Xeon).", "r²SCAN relaxation of the glass in our DFT code, with no result: 3,229 s on 16 vCPUs (Intel Xeon).", "melt and quench of the insulator on the channel with PET-MAD, 10 runs (282 atoms): 1,109 to 1,612 s each on 16 vCPUs (AMD EPYC, Intel Xeon).", "r²SCAN relaxation of the stack in our DFT code, 10 runs (378 atoms): 290 to 969 s each on 16 vCPUs (AMD EPYC, Intel Xeon)."]}